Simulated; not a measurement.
{"formula": "Dy2Mo2O7", "space_group": "I4_1/a", "property": "surface energy and band edges", "of": {"face": "(1 1 2)", "terminations": ["DyMoO3, with 2 O at 1.55 Å beneath it as cut", "2 O, with DyMo at 0.27 Å beneath it as cut"]}, "method": {"name": "r²SCAN+U (U = 2.7 eV on Mo) on a slab", "program": "our DFT code"}, "notes": ["The cut breaks 10.7 Dy–O (2.23 to 2.52 Å) and 8.0 Mo–O (2.00 to 2.07 Å) bonds per nm², for the two new faces together.", "The slab's two sides differ, so its energy and stress are their means, and any pair of numbers is in the order of the terminations.", "In the slab's middle, the orbitals that have a U started from the crystal's own filling. Near its faces they went on from a thinner slab's, which had started from that too. The free atoms were slightly shaken. The outer ions' other fillings weren't searched, and one may lie lower.", "The slab is bare and stoichiometric. A learned potential (PET-OMat) chose its cut and starting positions, from which r²SCAN+U relaxed it, with its middle held.", "The remaining notes are on the crystal's structure and ground state.", "Dy is calculated as trivalent, with its 4f electrons held in the core, so their moment and levels are left out. Its PAW file is pslibrary's, regenerated with an added f projector that was set by agreement with VASP.", "The gap in r²SCAN+U may be too narrow, but a U on Mo or W can also open a gap in a crystal that is really a metal.", "r²SCAN+U can choose the wrong magnetic order, or give one to a crystal that really has none.", "With a U, an order of the d orbitals can distort a crystal far more than it really does."], "caution": "Some of these results are doubtful; see the notes after them.", "structure": {"origin_choice": 2, "cell": {"a": 7.279, "c": 10.265}, "sites": [["Dy", "8c", 0, 0, 0], ["Mo", "8d", 0, 0, 0.5], ["O", "4a", 0, 0.25, 0.125], ["O", "8e", 0, 0.25, 0.4124], ["O", "16f", 0.211, 0.0335, 0.633]], "relaxed_in": "r²SCAN+U (U = 2.7 eV on Mo)", "starting_structure": "a calculated one from the Materials Project", "slab": {"atoms": 110, "thickness_A": 18.2, "surface_cell": {"a": 7.27, "b": 10.29, "gamma": 90.0}}}, "values": {"mean_surface_energy_J_per_m2": null, "ionisation_energy_eV": null, "electron_affinity_eV": null}, "ground_state": {"method": "r²SCAN+U", "program": "our DFT code", "energy_above_hull_meV_per_atom": 0, "magnetic_order_without_4f_moments": "ferromagnetic"}, "notes_on_the_results": {"notes": ["Those differ slightly, which adds to the error of any difference between the runs, and can by itself fail a check.", "The slab, or the cell that it's set against, may not have kept the crystal's state of spins and orbitals. So its figures are unreliable, and none is given as a value.", "The remaining notes are on the crystal's structure and ground state.", "The crystal's relaxation began in space group Fd-3m with 22 atoms in the primitive cell, and didn't keep that symmetry.", "The gap depends on the magnetic order: on the k-points of the final runs in r²SCAN+U, an order with opposed spins at +9.0 meV per Mo has a gap about 0.3 eV wider than the given order's."], "on_the_method": {"known_error": "None applies, since it gives no value."}}, "run_times": {"this_property": ["The learned potential PET-OMat, first guess at the structure, which DFT may not use (22 atoms): 10 s on 4 vCPUs (AMD EPYC).", "The learned potential PET-OMat, screening and relaxations of candidate slabs, 6 runs: from 14 s (at most 96 atoms) to 7.8 min (at most 96 atoms, 8 faces) on 16 vCPUs (AMD EPYC), summing to 17 min.", "Our DFT code, r²SCAN+U single point, 14 runs (spin-polarised): from 19 s (22 atoms, 96 k-points) to 13 min (66 atoms, 64 k-points, cell with vacuum) on 16 vCPUs (AMD EPYC), summing to 36 min.", "Our DFT code, r²SCAN+U single point, 4 runs (spin-polarised, cell with vacuum): from 18 min (110 atoms, 48 k-points) to 45 min (176 atoms, 32 k-points) on 32 vCPUs (AMD EPYC), summing to 2.2 h.", "Our DFT code, r²SCAN+U relaxation in a fixed cell, 6 runs (spin-polarised): from 96 s (22 atoms, 120 k-points, 6 steps) to 23 min (110 atoms, 12 k-points, cell with vacuum, 15 steps) on 16 vCPUs (AMD EPYC), summing to 53 min.", "Our DFT code, r²SCAN+U single point with band energies, 2 runs (110 atoms, 12 k-points, bands at 17 k-points, spin-polarised, cell with vacuum): 7.0 to 7.1 min each on 16 vCPUs (AMD EPYC).", "Our DFT code, r²SCAN+U single point with band energies, 2 runs (22 atoms, bands at 1 k-point, spin-polarised): 15 s (3×3×3 k-mesh) and 21 s (4×4×4 k-mesh) on 4 vCPUs (AMD EPYC).", "Our DFT code, HSE06 single point with band energies, 2 runs (22 atoms, 3×3×3 k-mesh, bands at 2 k-points, spin-polarised): 2.2 to 3.1 min each on 16 vCPUs (AMD EPYC).", "Our DFT code, PBEsol+U single point, 2 runs (22 atoms, 2×2×2 k-mesh, spin-polarised): 10 to 12 s each on 4 vCPUs (AMD EPYC).", "Our DFT code, PBEsol+U search for the lowest filling of the orbitals (22 atoms, 2×2×2 k-mesh, spin-polarised, light settings): 56 s on 4 vCPUs (AMD EPYC).", "Our DFT code, HSE06 single point (66 atoms, 6 k-points, spin-polarised, cell with vacuum): 85 min on 32 vCPUs (AMD EPYC).", "Our DFT code, r²SCAN+U single point, 4 runs (spin-polarised, cell with vacuum): from 17 min (110 atoms, 12 k-points) to 66 min (176 atoms, 8 k-points) on 32 vCPUs, summing to 2.5 h.", "Together these used 230 vCPU-hours.", "These runs were for 6 cuts of its faces together."]}}